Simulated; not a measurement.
{"formula": "Sr2PrCu2GaO7", "space_group": "Ima2", "property": "surface energy and band edges", "of": {"face": "(3 1 0)", "terminations": ["Cu, with Sr at 0.94 Å beneath it as cut", "Cu, with Ga at 0.41 Å beneath it as cut"]}, "method": {"name": "r²SCAN on a slab", "program": "our DFT code", "known_error": "Magnets with a gap are untested, and on ten faces of other crystals ionisation energies were on average 0.8 eV too low in r²SCAN and 0.4 eV off in HSE06, and up to 1.7 and 1.1 too low."}, "notes": ["The slab was started in the crystal's magnetic order, and no other was tried at the face.", "The band edges given are the crystal's own.", "The surface stress is rough: in our test on one face of a metal, it went from 0.8 to 1.9 N/m with the mesh and the thickness.", "The moments are sizes, for each element's outermost atoms, however deep those lie. Each is within a sphere whose radius is about 0.4 of its atom's shortest bond, so a change in that bond at the face changes the value by that alone.", "The cut isn't flat, but goes round some atoms.", "The slab's two sides differ, so its energy and stress are their means, and any pair of numbers is in the order of the terminations.", "The slab's atoms weren't shaken in DFT, so any distortion that orders the orbitals at the face may have been missed. In our tests with a U on six faces whose ions have a choice of orbitals, shaking lowered two surface energies, by 12 and 23%.", "The band edges leave out the 4f levels of Pr, which may really lie in the gap and set the ionisation energy or the affinity.", "The slab is bare and stoichiometric. A learned potential (PET-OMat) chose its cut and starting positions, from which r²SCAN relaxed it, with its middle held. A reconstruction may have been missed.", "The remaining notes are on the crystal's structure and ground state.", "Pr is calculated as trivalent, with its 4f electrons held in the core, so their moment and levels are left out. Its PAW file is pslibrary's, regenerated with an added f projector that was set by agreement with VASP.", "Pr's filled 4f level can really lie above the anions' bands, and narrow the gap greatly.", "r²SCAN can choose the wrong magnetic order, or give one to a crystal that really has none."], "caution": "Some of these results are doubtful; see the notes after them.", "structure": {"cell": {"a": 23.065, "b": 5.551, "c": 5.438}, "sites": [["Sr", "8c", 0.1528, 0.0178, 0], ["Pr", "4a", 0, 0, 0.0035], ["Cu", "8c", 0.0768, 0.5011, 0.0039], ["Ga", "4b", 0.25, 0.5707, 0.9645], ["O", "4b", 0.25, 0.6247, 0.6198], ["O", "8c", 0.0671, 0.2481, 0.2525], ["O", "8c", 0.0696, 0.7503, 0.7545], ["O", "8c", 0.1774, 0.0468, 0.5282]], "relaxed_in": "r²SCAN", "starting_structure": "a calculated one from the Materials Project", "slab": {"atoms": 130, "thickness_A": 22.5, "surface_cell": {"a": 5.44, "b": 14.48, "gamma": 79.2}}}, "values": {"mean_surface_energy_J_per_m2": 1.24, "ionisation_energy_eV": [4.05, 4.12], "electron_affinity_eV": [3.63, 3.7], "work_function_eV": [3.59, 3.66], "mean_tensile_surface_stress_averaged_over_directions_N_per_m": -0.1, "outer_atoms_move_out_from_slab_middle_A": [{"Cu": -0.73}, {"Cu": -0.62}], "moment_within_spheres_of_topmost_atoms_μB": [{"Cu": 0.14}, {"Cu": 0.14}], "their_moment_within_spheres_in_the_crystal_μB": [{"Cu": 0.51}, {"Cu": 0.51}]}, "ground_state": {"method": "r²SCAN", "program": "our DFT code", "energy_above_hull_meV_per_atom": 0, "magnetic_order_without_4f_moments": "antiferromagnetic"}, "notes_on_the_results": {"notes": ["The slab has no gap. That may be because its faces have states of their own or charge passes between them, but also because its d or f electrons have filled other orbitals than in the crystal, so all its values are doubtful.", "A calculation of the band edges in HSE06 failed.", "The cut breaks 9.1 Sr–O (2.47 to 2.79 Å), 5.2 Cu–O (1.94 to 1.96 Å), 5.2 Pr–O (2.48 to 2.52 Å) and 1.3 Ga–O (1.83 Å) bonds per nm², besides 2.6 Sr–O (3.19 Å) contacts, for the two new faces together.", "Another cut of this face gives 1.21 J/m², as the mean of its two sides.", "The remaining notes are on the crystal's structure and ground state.", "Without a U, the gap in r²SCAN of a compound with moments on an open d shell can be several times too narrow."]}, "run_times": {"this_property": ["The learned potential PET-OMat, first guess at the structure, which DFT may not use (26 atoms): 11 s on 4 vCPUs (Intel Xeon).", "The learned potential PET-OMat, screening and relaxations of candidate slabs, 6 runs: from 57 s (at most 96 atoms, 1 face) to 5.1 min (at most 200 atoms, 6 faces) on 16 vCPUs, summing to 14 min.", "Our DFT code, r²SCAN single point, 26 runs (spin-polarised): from 59 s (26 atoms, 104 k-points) to 20 min (104 atoms, 28 k-points, cell with vacuum) on 16 vCPUs, summing to 2.6 h.", "Our DFT code, r²SCAN single point, 7 runs (spin-polarised, cell with vacuum): from 11 min (130 atoms, 40 k-points) to 24 min (156 atoms, 28 k-points) on 32 vCPUs, summing to 2.0 h.", "Our DFT code, r²SCAN relaxation in a fixed cell, 6 runs (spin-polarised, cell with vacuum): from 3.6 min (78 atoms, 10 k-points, 7 steps) to 9.5 min (104 atoms, 15 k-points, 6 steps) on 16 vCPUs (AMD EPYC), summing to 35 min.", "Our DFT code, r²SCAN relaxation in a fixed cell, 3 runs (spin-polarised, cell with vacuum): from 7.5 min (130 atoms, 21 k-points, 6 steps) to 21 min (156 atoms, 15 k-points, 7 steps) on 32 vCPUs, summing to 46 min.", "Our DFT code, HSE06 single point with band energies (26 atoms, 25 k-points, bands at 5 k-points, spin-polarised): 28 min on 16 vCPUs (AMD EPYC).", "Our DFT code, r²SCAN single point with band energies (26 atoms, 25 k-points, bands at 1 k-point, spin-polarised): 89 s on 4 vCPUs (AMD EPYC).", "Our DFT code, r²SCAN single point with band energies (26 atoms, 64 k-points, bands at 1 k-point, spin-polarised): 24 s on 16 vCPUs (AMD EPYC).", "Our DFT code, HSE06 single point, with its SCF unconverged, 2 runs (spin-polarised, cell with vacuum): 21 min (78 atoms, 8 k-points) and 62 min (104 atoms, 6 k-points) on 32 vCPUs.", "Our DFT code, HSE06 single point (104 atoms, 6 k-points, spin-polarised, cell with vacuum): 6.0 h on 32 vCPUs (Intel Xeon).", "Our DFT code, HSE06 single point, unfinished, 2 runs (78 atoms, 8 k-points, spin-polarised, cell with vacuum): 5.0 h each on 32 vCPUs (AMD EPYC).", "Together these used 708 vCPU-hours.", "These runs were for 7 cuts of its faces together."]}}